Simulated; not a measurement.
{"formula": "NaIn2NpBr6", "space_group": "R3", "property": "magnetic ground state among collinear orders", "method": {"name": "r²SCAN+U (U = 1 eV on Np)", "program": "dft", "known_error": "Our tests don't give its error for the magnetic order of a compound of Np or Pu, and it can choose the wrong order, or give one to a crystal that really has none."}, "notes": ["The moments are spins alone, and a site's is that within a sphere whose radius is about 0.4 of its atom's shortest bond.", "The values with spin–orbit coupling rest on a further run, with no atom moved and the spins started along c. All the others leave it out. A small change in an actinide's spin doesn't show that the coupling matters little.", "The moments on neptunium are the spins alone, without the orbital moment, which opposes the spin and is usually as large or larger. The real moments on neptunium, and their order, may be quite different, or they may vanish."], "caution": "Some of these results are doubtful; see the notes after them.", "values": {"magnetic_order": "ferromagnetic", "kind_of_order_is_decided_in_this_method": false, "net_moment_μB_per_formula_unit": 4.0, "magnetisation_T": 0.13, "site_moments_μB": {"Np": 3.77}, "with_spin_orbit": {"sizes_of_spin_moments_μB": {"Np": 3.64}, "net_spin_moment_μB_per_formula_unit": 3.88}, "without_it_on_the_same_k_points": {"sizes_of_spin_moments_μB": {"Np": 3.77}, "net_spin_moment_μB_per_formula_unit": 4.0}, "list_of_orders": [{"order": "parallel spins", "energy_meV_per_magnetic_atom": 0}, {"order": "spins opposed in 2/3 of the Np–Np pairs at 7.97 Å and 1/3 at 8.05 Å", "energy_meV_per_magnetic_atom": 0.1}, {"order": "spins opposed in none of the Np–Np pairs at 7.97 Å and all at 8.05 Å", "energy_meV_per_magnetic_atom": 0.1}, {"order": "spins opposed in 2/3 of the Np–Np pairs at 7.97 Å and 2/3 at 8.05 Å", "energy_meV_per_magnetic_atom": 0.2}]}, "structure": {"cell": {"a": 7.971, "c": 19.827}, "sites": [["Na", "3a", 0, 0, 0], ["In", "3a", 0, 0, 0.2131], ["In", "3a", 0, 0, 0.717], ["Np", "3a", 0, 0, 0.5046], ["Br", "9b", 0.009, 0.5895, 0.7617], ["Br", "9b", 0.026, 0.4163, 0.265]], "relaxed_in": "r²SCAN+U (U = 1 eV on Np)", "starting_structure": "a calculated one from the Alexandria database"}, "ground_state": {"method": "r²SCAN+U", "program": "dft", "energy_above_hull_meV_per_atom": 37}, "notes_on_the_results": {"notes": ["By their coarse meshes of k-points, the list's energies can be several meV off.", "The magnetic order is undecided, since the lowest states are too close to rank with confidence. One of them has opposed spins and no net moment, and the values are for another. The spins lie 8.0 Å or more apart and hardly couple, so they would be paramagnetic at all but the lowest temperatures.", "This is the lowest state found from four collinear starts. The list's distances and energies, per Np, are from rougher runs with fewer k-points, on the structure relaxed from parallel spins. With the full k-points, and relaxed only where that promised a gain, the best other state lies 0.1 meV per Np higher.", "The electrons with a U may settle in several states, and this is the lowest that a search found in this cell."]}}